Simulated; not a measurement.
{"formula": "HgGa4Sb4Te", "space_group": "R3m", "property": "point defect", "of": {"defect": "Sb vacancy", "site": ["Sb", "3a", 0, 0, 0.0502]}, "method": {"name": "HSE06 supercell at one k-point, with the atoms held where r²SCAN+rVV10 left them after a search in PBEsol, and corrected for its size", "program": "VASP 6.6.1, with our DFT code for the band gap and the permittivities, our DFT code for the step to the valence-band top, our DFT code for the search for higher spins, and pydefect 0.10.1 for the correction", "known_error": "Seven anion vacancies' levels were 0.5 eV from measured ones on average. Any check of this hybrid's levels against measurement, here or in the notes, used r²SCAN's step from the supercell's highest filled level to the valence-band top. None was repeated with the hybrid's own step, which is used here. That step is calculated in our DFT code, and is taken to be the same in VASP."}, "notes": ["The remaining notes are on the crystal's structure and ground state.", "Without spin–orbit coupling, a narrow gap in r²SCAN+rVV10 of a compound of Sb, Te, Hg or Tl can be too wide as well as too narrow.", "With spin–orbit coupling a gap in r²SCAN+rVV10 is usually too narrow, so it needn't be nearer the real one than the gap without."], "caution": "Some of these results are doubtful; see the notes after them.", "structure": {"cell": {"a": 4.352, "c": 54.059}, "sites": [["Hg", "3a", 0, 0, 0], ["Ga", "3a", 0, 0, 0.196], ["Ga", "3a", 0, 0, 0.3993], ["Ga", "3a", 0, 0, 0.594], ["Ga", "3a", 0, 0, 0.7976], ["Sb", "3a", 0, 0, 0.0502], ["Sb", "3a", 0, 0, 0.245], ["Sb", "3a", 0, 0, 0.4483], ["Sb", "3a", 0, 0, 0.8466], ["Te", "3a", 0, 0, 0.6425]], "relaxed_in": "r²SCAN+rVV10", "starting_structure": "a calculated one, made by putting other elements into a structure from the Materials Project or the Crystallography Open Database and relaxing it with the learned potential PET-OMat"}, "values": {"host_band_gap_eV": 0.57, "stable_charges": [0, -1], "further_charges_may_be_stable": true, "transition_levels": [{"charges": "0/-1", "above_valence_band_eV": null, "below_conduction_band_eV": null}]}, "ground_state": {"method": "r²SCAN+rVV10", "program": "our DFT code", "energy_above_hull_meV_per_atom": 15, "magnetic_order": "none"}, "notes_on_the_results": {"notes": ["Charges from +3 to −3 were calculated, in a supercell of 70 atoms whose images lie 11.5 Å apart. There, at one mean-value k-point, away from Γ, VASP relaxed 26 defect structures with PBEsol, and then, with r²SCAN+rVV10, the best at each charge that the defect held. A relaxation stops, often at its first step in the second functional, once it is predicted to gain under 4 meV more in the first or 8 meV in the second, and that gain is counted. One that runs out of steps may have up to 50 meV left. The size correction (after Kumagai and Oba) uses a static permittivity of 15.3 to 15.4 by axis, from our DFT code's perturbation theory with r²SCAN. That functional gives this crystal a direct gap of only 0.22 eV, so the permittivity is a rough one, from a coarse k-mesh that avoids the points of high symmetry. Of three sites it is on the one that is lowest at a charge of +3, by 0.42 and 0.42 eV in PBEsol. Its other charges were started only there, and on another site its levels may differ. Of the four sites that Sb has, only three were calculated.", "VASP then ran HSE06 on five of the defect's structures and on the perfect cell, with the atoms held. Those are the states that were stable in r²SCAN or might become so, and the hybrid hasn't tested any other charge. The valence-band top is the perfect cell's highest level, moved by HSE06's own step from its k-point to the true top, and the gap of 0.6 eV is HSE06's by our DFT code. Spin–orbit coupling is left out, and may narrow that gap by up to a few tenths of an eV. The step from the perfect cell's highest filled level to the valence-band top is 0.25 eV, by two HSE06 runs in our DFT code on r²SCAN+rVV10's structures: the perfect supercell at its one k-point, and the crystal's own cell on a k-mesh. Having only one k-point shifts that level, usually downwards through the exact exchange, and counting the step from it cancels that error.", "As the Fermi level rises through the gap, the defect's charge goes from 0 to −1.", "At a charge of 0, with one unpaired electron and 54% of the atoms' spin on two Ga and one Hg, one Hg atom nearby moves 3.1 Å, into the empty site, and then has 3 Ga at 2.65 to 2.76 Å. At a charge of −1, one Hg atom nearby moves 3.0 Å, into the empty site, and then has 3 Ga at 2.53 to 2.72 Å.", "Where a closed shell's last filled and first empty orbitals lay close in energy and were at least partly localised, our DFT code relaxed it in r²SCAN+rVV10 both without spin and as a triplet. For the charge of +1, where they lay 0.19 eV apart, the triplet puts a hole into the valence band, and so isn't counted as a state of the defect; its total energy is no higher or lower than the closed shell's. With the true, wider gap the defect might hold such a triplet, so the spin at +1 is unsure in r²SCAN+rVV10. Our DFT code then ran HSE06 on both spins, each held at its own structure in r²SCAN+rVV10. In HSE06 the triplet at +1 puts a carrier into a band. At the closed shell's structure instead, the triplet puts a carrier into a band. No state with opposed spins and no net moment was sought.", "At a charge of 0 and −1 it has in effect become Hg on Sb's site beside a vacancy of Hg. No barrier to that change was calculated, so a plain vacancy may persist, with other levels. Only the nearest neighbours are listed, so longer bonds may be left out.", "The study in r²SCAN has these doubts, which the hybrid hasn't tested. With the Fermi level at the valence-band top, Te on Sb's site and a distant vacancy of Te together cost 0.6 eV less, so there this vacancy may turn into such a pair.", "Separate calculations, on this crystal or similar ones, suggest that, at a charge of +3, +2, +1 or 0, the vacancy may have a lower structure than this search found. So the values that this is estimated to change most aren't given, and others may be off by some tenths of an eV. The other values and notes are for the structures that were found, which may persist behind a barrier that wasn't calculated."]}, "run_times": {"this_property": ["Our DFT code, r²SCAN single point, 2 runs (10 atoms): 8 s (49 k-points) and 14 s (169 k-points) on 4 vCPUs (AMD EPYC).", "Our DFT code, r²SCAN single point with band energies, 3 runs (10 atoms, 100 k-points): from 12 s (bands at 3 k-points) to 18 s (bands at 55 k-points) on 4 vCPUs (AMD EPYC), summing to 47 s.", "Our DFT code, HSE06 single point with band energies, 2 runs (10 atoms, 64 k-points, bands at 3 k-points): 2.3 to 2.4 min each on 16 vCPUs (AMD EPYC).", "Our DFT code, r²SCAN single point with band energies (10 atoms, 100 k-points, bands at 4 k-points): 12 s on 4 vCPUs (Intel Xeon 6975P-C).", "Our DFT code, r²SCAN DFPT permittivity and Born charges with their ground state (10 atoms, 25 k-points): 5.8 min on 4 vCPUs (AMD EPYC 9R45).", "Our DFT code, r²SCAN DFPT Γ-point phonons with their ground state (10 atoms, 25 k-points): 52 min on 4 vCPUs (Intel Xeon 6975P-C).", "pydefect, finite-size charge corrections, 35 runs: 2 to 3 s each on 4 vCPUs, summing to 88 s.", "Our DFT code, r²SCAN+rVV10 relaxation of a supercell's atoms, to compare its spins, 2 runs (69 atoms, 1 k-point): 1.8 min (3 steps) and 4.8 min (spin-polarised, 4 steps) on 4 vCPUs (Intel Xeon).", "Our DFT code, HSE06 single point of a supercell, to compare its spins, 3 runs (69 atoms, 1 k-point): from 3.0 min to 15 min (spin-polarised) on 4 vCPUs (Intel Xeon), summing to 25 min.", "Our DFT code, HSE06 single point of the perfect supercell for the step to the valence-band top (70 atoms, 1 k-point): 95 s on 16 vCPUs (Intel Xeon).", "Our DFT code, HSE06 single point with band edges for the step to the valence-band top (10 atoms, 98 k-points): 71 s on 16 vCPUs (Intel Xeon).", "Its runs, timed or not, include those on the perfect crystal, and the semilocal search for the defect's structures."]}}